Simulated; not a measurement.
{"formula": "NiAl", "space_group": "Pm-3m", "property": "dilute substitutional solute", "of": {"solute": "P"}, "method": {"name": "r²SCAN supercell, relaxed in a fixed cell and corrected for its strain", "program": "dft", "known_error": "In pure non-magnetic metals, plain r²SCAN missed 22 measured heats of solution by 0.13 eV on average and up to 0.5, 32 changes of volume by 0.6 Å³ and up to 3.8, with transition metals' the worst, and 18 bindings with a vacancy by 0.07 eV and up to 0.2, and all three heats at saturation were 0.3 to 0.7 eV too high; no compound was checked."}, "notes": ["One atom of P took the place of one of Al or Ni in a supercell of 64 atoms that repeats every 9.9 Å, and the atoms were relaxed in the fixed cell. Each of two unlike sites was calculated.", "No site between the atoms was calculated. Each relaxation kept its starting symmetry, so a lower form with less would have been missed. Zero-point motion and the entropy of vibrations are left out."], "caution": "The crystal's structure or ground state is in some doubt; see the notes after the results.", "structure": {"cell": {"a": 2.863}, "sites": [["Ni", "1a", 0, 0, 0], ["Al", "1b", 0.5, 0.5, 0.5]], "relaxed_in": "r²SCAN", "starting_structure": "a measured one from the Crystallography Open Database"}, "values": {"replaces": "Al", "heat_of_solution_from_its_element_eV": 0.01, "chemical_potential_of_the_replaced_atom_for_that_heat_from_its_element_eV": -1.14, "heat_of_solution_at_saturation_eV": 0.89, "change_of_volume_Å3_per_solute_atom": -1.9, "strongest_binding_with_a_neighbouring_vacancy_that_is_not_rare_at_that_chemical_potential_eV": 0.07, "that_vacancy_is_of": "Ni"}, "ground_state": {"method": "r²SCAN", "program": "dft", "energy_above_hull_meV_per_atom": 0, "magnetic_order": "none"}, "notes_on_the_results": {"notes": ["Its heat of solution on Al is 0.01 eV, counted from black P (space group Cmce; measured enthalpies usually start from red P or else from white P, which lies higher). That is for the growth of the host that favours the solute most, with a chemical potential, counted from the element at 0 K, of −1.14 eV for Al, in equilibrium with solid Ni₅Al₃ from the Materials Project. It would be 1.42 eV on Ni, in the growth that favours each. So those differences aren't site preferences. In a growth in which the host is poorest in Al, the P prefers the site of Al to that of Ni by 2.04 eV. In a growth in which the host is poorest in Ni, the P prefers the site of Al to that of Ni by 0.79 eV. At saturation the heat on Al is 0.89 eV, with chemical potentials, counted from the elements at 0 K, of −0.62 eV for P and −0.87 eV for Al, in equilibrium with solid AlP from the Materials Project and solid Ni₂P from Alexandria. That heat depends on how stable solid Ni₂P really is, for which only a predicted structure was used. The higher that is, the less dissolves.", "Relaxing moves the nearest atoms: 8 Ni by 0.13 Å inwards on average; 6 Al by 0.06 Å outwards on average. By the cell's stress and the host's bulk modulus, each atom of P would shrink the crystal by 1.9 Å³, or 16% of a mean atom's volume. No moment was put on the solute.", "Its binding energy with a vacancy of Ni at 2.48 Å is 0.07 eV, so they attract. There the P, which is on Al, moves 0.04 Å towards the empty site. With other neighbours it is 0.44 eV for Al at 2.86 Å. Each is counted from the solute and the vacancy in cells of their own, with every cell corrected for its strain. A lone vacancy takes 0.83 eV on Ni and 1.60 eV on Al, in the growth for which the heat of solution is given. A kind that takes over 0.3 eV more than the cheapest is rare, and its binding doesn't count.", "The remaining notes are on the crystal's structure and ground state.", "Learned potentials relaxed some other structures of this formula and put them higher, and DFT didn't calculate them, so one may still be lower."]}, "run_times": {"this_property": ["Choice of a supercell: 3 s on 16 vCPUs (Intel Xeon).", "r²SCAN single point, 3 runs (2 atoms, 6,912 k-points): 9 to 10 s each on 4 vCPUs (Intel Xeon), summing to 28 s.", "r²SCAN single point, 12 runs: from 19 s (64 atoms, 3×3×3 k-mesh, spin-polarised) to 1.9 min (63 atoms, 6×6×6 k-mesh) on 16 vCPUs, summing to 9.8 min.", "r²SCAN relaxation in a fixed cell, 12 runs (3×3×3 k-mesh): from 13 s to 66 s (both of those: 63 atoms, 4 steps) on 16 vCPUs, summing to 5.4 min.", "Together these used 4.1 vCPU-hours.", "Its runs, timed or not, include those on the perfect crystal, but not any shared ones behind its elements' energies and its competing phases."]}}